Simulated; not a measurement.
{"formula": "C28H28CoN2O12", "space_group": "P-1", "property": "relaxed structure and formation energy", "method": {"name": "r²SCAN+rVV10", "program": "dft", "known_error": "On molecular and organic crystals with hydrogen in our tests, none with a Hubbard U, it put 14 formation energies 0.1 eV per atom below their measured enthalpies, and made volumes 5% too small, on average. Its competing phases and elements may have used one too. Put on one zero, their energies agreed within 0.13 meV per atom in nine of ten, but about one magnetic run in fifty ended in another state."}, "notes": ["The hull is built from a list of measured and predicted phases of these elements, in the same method. Most of those were relaxed by a learned potential and then loosely by DFT, which in a few left the potential's cell as it was.", "In our tests the cohesive energies of 22 transition metals missed by 0.4 eV per atom on average, and a compound carries its elements' errors in proportion.", "The formation energy leaves out zero-point energy, which matters with so much hydrogen.", "An organic compound can lie far above the hull and still keep, since its bonds change only over high barriers.", "The groups are judged by their atoms' distances, and leave out bonds to metals.", "A label such as H1 counts that element's sites, in the structure's order.", "The formation energy is relative to N₂ molecules, H₂ molecules, ferromagnetic fcc Co (lower in r²SCAN+rVV10 than its usual form), graphite and O₂ molecules.", "Our list of phases has no other structure of this formula, so none was compared.", "Without a U, the gap in r²SCAN+rVV10 of a compound with moments on an open d shell can be several times too narrow.", "r²SCAN+rVV10 can choose the wrong magnetic order, or give one to a crystal that really has none."], "caution": "Some of these results are doubtful; see the notes after them.", "values": {"formation_energy_eV_per_atom": -0.412, "energy_above_hull_meV_per_atom": 163, "cohesive_energy_eV_per_atom": 5.06, "band_gap_eV": 1.4, "gap_is_direct": true, "least_direct_gap_eV": 1.4, "density_g_per_cm3": 1.77, "volume_Å3_per_atom": 8.51, "magnetic_order": "ferromagnetic", "kind_of_order_is_decided_in_this_method": false, "net_moment_μB_per_formula_unit": 3.0, "covalent_groups_of_non_metals_per_formula_unit": {"C14H10NO4": 2, "H2O": 4}, "dimensions_of_bonding": 1, "is_polar": false, "nearest_neighbours_Å": {"H–O": 0.97, "H–C": 1.08, "C–O": 1.25, "N–C": 1.34, "C–C": 1.37, "Co–O": 2.1}, "neighbours": {"N": "3 C (2 at 1.34 and 1 at 1.46 Å)", "H1 and H5": "1 O at 0.99 to 1.01 Å, facing 1 O at 1.60 to 1.75 Å (O–H···O 164 to 167°)", "H2 and H4": "1 O at 0.97 Å, facing 1 O at 1.88 to 1.93 Å (O–H···O 166 to 177°)", "H3, H6, H7, H8, H9, H10, H11, H12, H13 and H14": "1 C at 1.08 to 1.09 Å", "Co": "6 O (2 at 2.10 and 4 at 2.11 Å) [CoO₆ octahedron, angles 84 to 96°]", "C1 and C10": "2 O at 1.25 to 1.28 Å (125 to 127° apart) and 1 C at 1.50 to 1.53 Å", "C2, C4, C5, C6, C9 and C12": "1 H at 1.08 to 1.09 Å and 2 C at 1.37 to 1.40 Å (C–C–C 120 to 121°)", "C3, C7 and C8": "3 C at 1.39 to 1.50 Å", "C11 and C13": "1 H at 1.08 Å, 1 N at 1.34 Å and 1 C at 1.37 to 1.39 Å (N–C–C 120 to 121°)", "C14": "2 H at 1.09 Å (108° apart), 1 N at 1.46 Å and 1 C at 1.53 Å (N–C–C 110°)", "O1": "2 H at 0.99 and 1.01 Å (103° apart) and 1 Co at 2.11 Å", "O2 and O6": "1 C at 1.25 to 1.26 Å", "O3 and O5": "1 C at 1.26 to 1.28 Å and 1 Co at 2.10 to 2.11 Å (C–O–Co 128 to 131°)", "O4": "2 H at 0.97 Å (106° apart)"}, "lowest_mixture_of_other_formulas": [{"formula": "C", "share_of_atoms": 0.387}, {"formula": "H2O", "space_group": "R-3", "share_of_atoms": 0.38, "formation_energy_eV_per_atom": -1.067, "structure_is_from": "the Materials Project"}, {"formula": "(NH4)2CO3·H2O", "space_group": "Pnma", "share_of_atoms": 0.12, "formation_energy_eV_per_atom": -0.855, "structure_is_from": "OQMD"}, {"formula": "NH3·H2O", "space_group": "Pbca", "share_of_atoms": 0.099, "formation_energy_eV_per_atom": -0.675}, {"formula": "Co", "share_of_atoms": 0.014}], "energy_above_that_mixture_meV_per_atom": 163}, "structure": {"cell": {"a": 7.37, "b": 7.73, "c": 10.75, "alpha": 89.87, "beta": 82.28, "gamma": 85.03}, "sites": [["N", "2i", 0.4701, 0.7605, 0.1957], ["H", "2i", 0.0081, 0.8609, 0.7937], ["H", "2i", 0.0658, 0.6196, 0.1044], ["H", "2i", 0.0833, 0.1522, 0.4823], ["H", "2i", 0.0989, 0.4186, 0.1027], ["H", "2i", 0.1439, 0.7481, 0.8676], ["H", "2i", 0.1918, 0.3786, 0.3371], ["H", "2i", 0.1996, 0.4495, 0.7934], ["H", "2i", 0.2703, 0.8902, 0.5313], ["H", "2i", 0.3091, 0.6752, 0.6509], ["H", "2i", 0.349, 0.2171, 0.9684], ["H", "2i", 0.4051, 0.5112, 0.2314], ["H", "2i", 0.4195, 0.1033, 0.3866], ["H", "2i", 0.441, 0.4205, 0.9477], ["H", "2i", 0.4536, -0.0104, 0.8314], ["Co", "1a", 0, 0, 0], ["C", "2i", 0.0792, 0.1393, 0.7342], ["C", "2i", 0.1359, 0.2658, 0.5185], ["C", "2i", 0.1371, 0.2832, 0.6477], ["C", "2i", 0.1987, 0.3932, 0.4368], ["C", "2i", 0.1971, 0.434, 0.6935], ["C", "2i", 0.2588, 0.562, 0.6122], ["C", "2i", 0.2621, 0.543, 0.4825], ["C", "2i", 0.331, 0.6788, 0.3973], ["C", "2i", 0.3335, 0.8503, 0.4376], ["C", "2i", 0.3764, 0.7867, 0.9848], ["C", "2i", 0.4002, 0.639, 0.2729], ["C", "2i", 0.4132, 0.9708, 0.3569], ["C", "2i", 0.4814, 0.9235, 0.2355], ["C", "2i", 0.4734, 0.2812, 0.9371], ["O", "2i", 0.0126, 0.7907, 0.8725], ["O", "2i", 0.0378, 0.0026, 0.6862], ["O", "2i", 0.0798, 0.1648, 0.8513], ["O", "2i", 0.1617, 0.5244, 0.0911], ["O", "2i", 0.269, 0.9132, 0.0309], ["O", "2i", 0.3786, 0.7162, 0.8798]], "relaxed_in": "r²SCAN+rVV10", "before_relaxation": {"source": "a measured one from the Crystallography Open Database", "space_group": "P-1", "cell": {"a": 7.594, "b": 7.912, "c": 10.767, "alpha": 88.77, "beta": 81.68, "gamma": 83.92}, "sites": [["N", "2i", 0.4618, 0.7615, 0.1952], ["H", "2i", 0.004, 0.85, 0.806], ["H", "2i", 0.063, 0.598, 0.1], ["H", "2i", 0.0962, 0.1754, 0.4865], ["H", "2i", 0.101, 0.422, 0.108], ["H", "2i", 0.129, 0.75, 0.867], ["H", "2i", 0.1972, 0.3852, 0.3509], ["H", "2i", 0.1988, 0.436, 0.7781], ["H", "2i", 0.2822, 0.8697, 0.5203], ["H", "2i", 0.3005, 0.6468, 0.6436], ["H", "2i", 0.3735, 0.2227, 0.9683], ["H", "2i", 0.3925, 0.5319, 0.241], ["H", "2i", 0.4139, 0.0691, 0.3869], ["H", "2i", 0.4532, 0.3982, 0.9496], ["H", "2i", 0.4765, 0.0016, 0.8182], ["Co", "1a", 0, 0, 0], ["C", "2i", 0.0825, 0.1388, 0.7336], ["C", "2i", 0.1384, 0.2695, 0.5181], ["C", "2i", 0.1403, 0.2818, 0.6468], ["C", "2i", 0.1986, 0.3957, 0.4366], ["C", "2i", 0.1997, 0.425, 0.6922], ["C", "2i", 0.2604, 0.552, 0.6115], ["C", "2i", 0.2617, 0.5388, 0.4822], ["C", "2i", 0.3285, 0.6749, 0.397], ["C", "2i", 0.3313, 0.84, 0.4385], ["C", "2i", 0.372, 0.7878, 0.9826], ["C", "2i", 0.3946, 0.6404, 0.272], ["C", "2i", 0.4072, 0.9603, 0.3581], ["C", "2i", 0.4723, 0.9183, 0.2361], ["C", "2i", 0.4811, 0.2764, 0.9389], ["O", "2i", 0.0063, 0.794, 0.8734], ["O", "2i", 0.0426, 0.009, 0.6856], ["O", "2i", 0.0818, 0.1623, 0.8503], ["O", "2i", 0.1617, 0.5165, 0.0904], ["O", "2i", 0.265, 0.912, 0.0273], ["O", "2i", 0.3782, 0.7185, 0.88]]}}, "measured": ["Measured at an unlisted temperature: a = 7.594 Å, b = 7.912 Å, c = 10.767 Å, α = 88.77°, β = 81.68° and γ = 83.92° (Gao and Zhang, Acta Crystallographica E, 2013; COD 2237752). The relaxed volume is 5.0% smaller. In the measured cell, the relaxed fractional coordinates put every atom but H within 0.10 Å of its measured place, and every H within 0.28 Å. A measured place of H is often rough, above all where it was found with X-rays, which hardly see H and put it too near the atom that it is bonded to."], "notes_on_the_results": {"notes": ["DFT reaches this structure both by itself and after a learned potential has taken the relaxation's first steps. No distortion of lower symmetry was looked for, except any that an order of spins or orbitals brings, so the crystal may be unstable against one.", "Its volume ends 5% smaller than in the measured structure from which it began. The calculation leaves out thermal and zero-point expansion.", "The strongest bonds, judged by their lengths, form chains and separate H₂O groups, and the shortest contact between those is H–O at 1.88 Å. Between atoms other than H it is C–O at 2.82 Å.", "The magnetic order is undecided, since the lowest states are too close to rank with confidence. The spins lie 7.4 Å or more apart and hardly couple, so they would be paramagnetic at all but the lowest temperatures.", "The band gap is direct, at the zone-boundary point k = (0, 0.5, 0). Both edges of the gap belong to the minority spin. Here k is in the reciprocal axes of the conventional cell."]}, "run_times": {"relaxation_and_ground_state": ["The learned potential PET-OMat, first guess at the structure, which DFT may not use (71 atoms): 50 s on 4 vCPUs (AMD EPYC).", "r²SCAN+rVV10 single point, 16 runs: from 14 s (71 atoms, 18 k-points, light settings) to 51 s (142 atoms, 12 k-points, spin-polarised, light settings) on 16 vCPUs (AMD EPYC), summing to 7.7 min.", "r²SCAN+rVV10 relaxation, 6 runs (spin-polarised): from 31 s (71 atoms, 18 k-points, 2 steps) to 2.8 min (142 atoms, 45 k-points, 2 steps) on 16 vCPUs (AMD EPYC), summing to 9.2 min.", "r²SCAN+rVV10 single point with band energies, 2 runs (71 atoms, 90 k-points, spin-polarised): 2.1 min (bands at 46 k-points) and 2.5 min (bands at 96 k-points) on 16 vCPUs (AMD EPYC).", "Together these used 5.8 vCPU-hours."]}}